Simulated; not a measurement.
{"fragment": "IrH(CO)", "formula": "IrCHO", "face": "Ir(111)", "about": "Part of a network of reactions for the thermal atomic layer deposition of Ir on itself. The slab was cut from the crystal at rev-vdW-DF2's lattice (a = 3.859 Å), and is 11.1 Å thick, with its lowest 67% of atoms held. In rev-vdW-DF2's tests of this slab with Cl, CO and an adatom, a finer k-mesh than the energies' moved an energy of adsorption by up to 0.02 eV (1.0%), a wider cell (where the site was the same) by 0.05 eV (2.3%), and more held layers by 0.06 eV (2.9%), where the percentages are of those energies' mean size.", "method": "Plane-wave PAW DFT. rev-vdW-DF2 made the structures and vibrations, from starts that learned potentials proposed, and r²SCAN+rVV10, optB88-vdW and RPBE are single points on those structures. optB88-vdW is close kin to rev-vdW-DF2, so their agreement shows little, and RPBE has no dispersion, so it binds large fragments too weakly. A star marks what is adsorbed. Each fragment is alone in its cell on a clean face, where a film that grows is crowded and rough. Energies are electronic, with no zero-point energy unless they say so. The slab is Ir96, with its lowest 64 atoms held, in a cell of 1.03 nm² by 27.5 Å, with a dipole correction. Its k-mesh is 2×2 shifted for structures and 3×3 shifted for energies, which are extrapolated from a Gaussian smearing of 0.2 eV. Each energy had a search for lower electronic states. rev-vdW-DF2's also tested for a magnet, and the other methods have spin only where it found one. Free molecules and solids were relaxed in rev-vdW-DF2 too, in cells and meshes of their own, and each method has one cutoff for them and the slab. Atoms count as bonded within 1.22 times the sum of their covalent radii plus 0.1 Å, and hollows of different stacking aren't told apart. Wavenumbers are with the slab held still, so by the reduced mass the stretch of a bond to one of its atoms is too low, by up to about half where that atom is much the lighter.", "search": "The learned potential PET-MAD relaxed 112 starts, which were made by docking it at random sites. It then tried 64 changes to the lowest. Another learned potential relaxed 144 more starts. DFT relaxed 5 of the proposed structures.", "known_errors": ["Against 9 binding energies of H, O and small molecules on Ru, Rh and Ir, derived from measurements, the mean absolute error was 0.33 eV (29% of the mean size) in rev-vdW-DF2, 0.49 (43%) in r²SCAN+rVV10, 0.33 (29%) in optB88-vdW and 0.29 (25%) in RPBE. In rev-vdW-DF2, all of them were too strong. RPBE's error is mostly that of NH₃ and two alkanes, which it binds too weakly or not at all. In rev-vdW-DF2, 7 differences between them of over 0.2 eV (0.61 on average) were 25% off, and 100% had the right sign. So rev-vdW-DF2 missed our pass mark (0.2 eV and 25%, with differences under 50% off and 85% right in sign). Trends between faces are barely tested. No measured case had a halogen, a precursor or a large ligand, or was on Mo or a compound.", "In all 26 whole reactions that were checked against tabulated enthalpies (of metal halides, carbonyls and RuO₄), all four methods put the way from the gaseous precursor to the film too far uphill, by a mean 1.6 to 1.9 eV a molecule (47% to 57% of the mean size). Their spread doesn't show this error, and how it's shared among the steps is unknown.", "A random 75 early fragments were searched again, about three times as hard and from another seed. In rev-vdW-DF2 that found a state over 0.1 eV lower (3% of a mean formation energy) in 6 of them, by at most 0.8 eV. The larger ones among them had had about 50 to 65 starts on PET-MAD, where later ones have 112."], "first_starts_that_became_something_else_on_PET-MAD": {"Ir(CO)* + H*": 2, "IrH* + CO*": 1}, "formation_energy_eV": {"reaction": "Ir(solid) + CH4(g) + H2O(g) → IrH(CO)* + 2.5 H2(g)", "rev-vdW-DF2": 1.65, "r²SCAN+rVV10": 1.7, "optB88-vdW": 1.51, "RPBE": 1.88, "range": "0.37 eV, 22% of their mean size (0.19 eV without RPBE)", "signs": "agree"}, "in_rev-vdW-DF2": {"bonded": "Ir to 3 Ir; H to 1 Ir", "bonds_to_the_slab_Å": {"Ir1–Ir(s)": [2.54, 2.55, 2.72], "H4–Ir(s)": [1.68]}, "own_bonds_Å": {"Ir1–C2": 1.84, "C2–O3": 1.16, "Ir1–H4": 1.92}, "bader_charge_e": -0.08, "bader_charges_e": {"Ir1": 0.23, "C2": 0.91, "O3": -1.09, "H4": -0.13}, "work_function_eV": {"clean": 5.75, "with_it": 5.61}, "d_band_centre_of_the_bonded_atoms_when_clean_eV": -2.13, "largest_move_of_a_slab_atom_Å": 0.11, "wavenumbers_cm-1": "44 56 81 86 138 426 436 480 515 894 1694 1972", "poses_and_their_eV_above_it_on_the_structures_mesh": [["Ir to 3 Ir; H to 1 Ir", 0.0], ["Ir to 3 Ir", 0.06], ["Ir to 3 Ir; C to 1 Ir", 0.25]], "structure_Å": "Ir1 0.00 0.00 2.07; C2 1.30 0.77 3.13; O3 2.12 1.26 3.78; H4 -1.64 -0.95 1.77; Ir(s) 1.21 -0.95 0.05; Ir(s) -0.23 1.53 0.05; Ir(s) -1.63 -0.92 0.09"}, "run_times": ["a search for a fragment's poses with the learned potential PET-MAD (100 atoms): 844 s on 16 vCPUs (AMD EPYC).", "relaxations with a learned potential, and not DFT (100 atoms): 20 s on one shared H100.", "rev-vdW-DF2 relaxation of a slab, 6 runs (96 to 100 atoms): 58 to 300 s each on 16 vCPUs (AMD EPYC).", "rev-vdW-DF2 single point on a slab, with a search for lower electronic states, 3 runs (96 to 100 atoms): 30 to 715 s each on 16 vCPUs (AMD EPYC).", "r²SCAN+rVV10 single point on a slab, with a search for lower electronic states, 2 runs (96 to 100 atoms): 206 to 361 s each on 16 vCPUs (AMD EPYC).", "optB88-vdW single point on a slab, with a search for lower electronic states, 2 runs (96 to 100 atoms): 52 to 114 s each on 16 vCPUs (AMD EPYC).", "RPBE single point on a slab, with a search for lower electronic states, 2 runs (96 to 100 atoms): 39 to 90 s each on 16 vCPUs (AMD EPYC).", "rev-vdW-DF2 force constants of an adsorbate by finite differences in the DFT code (100 atoms): 1,129 s on 16 vCPUs (AMD EPYC)."]}